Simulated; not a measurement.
{"series": "The intrinsic stacking fault on (1 1 1) in zinc-blende ZnTe, by free carriers", "what_changes": "the free carriers", "about": "These values are gathered from the members' own records, and the series may have further members that aren't given here. A pair of members is compared in the methods that have both. The methods disagree on it if two put it in opposite orders, each by more than any stated margin, and it's otherwise too close to tell if one is within that margin. Signs are counted likewise. A percentage is null where the mean size is within the margin. Agreement between methods doesn't show that they're right.", "quantities": [{"quantity": "the fault's energy, in mJ/m²", "methods_and_checks": [{"for": ["10×10²⁰ free electrons per cm³", "2×10²⁰ free electrons per cm³", "2×10²⁰ free holes per cm³", "10×10²⁰ free holes per cm³"], "about": "r²SCAN relaxed a member in the DFT code, with plane waves and PAW, and any other functional is a single point on that structure, scaled to its own volume but for HSE06 and TASK. The carriers have a uniform background of opposite charge in place of dopants, in the neutral crystal's lattice. The smearing weakens their binding, and a deep level can draw only on the carriers of this short cell. Against measured intrinsic, I2 and single Shockley faults in 20 semiconductors, the median error was 10% (6 mJ/m²) in r²SCAN, 11% in HSE06, 18% in PBEsol and 29% in LDA. r²SCAN missed by a factor of 1.7 to 4.6 in ZnO, where it was low, and in GaN, InN, BeO, ZnS and ZnSe, where it was high. Other stackings' energies weren't checked. The effect of strain or of carriers hasn't been checked against measurements."}, {"for": ["none"], "about": "r²SCAN relaxed a member in the DFT code, with plane waves and PAW, and any other functional is a single point on that structure, scaled to its own volume but for HSE06 and TASK. Against measured intrinsic, I2 and single Shockley faults in 20 semiconductors, the median error was 10% (6 mJ/m²) in r²SCAN, 11% in HSE06, 18% in PBEsol and 29% in LDA. r²SCAN missed by a factor of 1.7 to 4.6 in ZnO, where it was low, and in GaN, InN, BeO, ZnS and ZnSe, where it was high. Other stackings' energies weren't checked."}], "members": [{"member": "10×10²⁰ free electrons per cm³", "r2SCAN": 20.0, "HSE06": 17.9, "PBEsol": 21.1, "LDA": 17.0}, {"member": "2×10²⁰ free electrons per cm³", "r2SCAN": 23.0, "HSE06": 19.0, "PBEsol": 22.2, "LDA": 24.5}, {"member": "none", "r2SCAN": 22.8, "HSE06": 17.9, "PBEsol": 22.0, "LDA": 24.3}, {"member": "2×10²⁰ free holes per cm³", "r2SCAN": 22.6, "HSE06": 17.0, "PBEsol": 21.8, "LDA": 24.2}, {"member": "10×10²⁰ free holes per cm³", "note": "In HSE06 the DFT code warned of excitonic_instability. That is a numerical caution on a cell with little or no gap, and not a finding.", "r2SCAN": 22.8, "HSE06": 17.1, "PBEsol": 22.0, "LDA": 24.6}], "agreement": {"margin": 2.0, "all methods": {"on_each_member's_sign": {"agree": 5, "disagree": 0}, "on_each_pair's_order": {"agree": 0, "disagree": 0, "too_close_to_tell": 10}}, "HSE06 against r2SCAN": {"on_each_member's_sign": {"agree": 5, "disagree": 0}, "on_each_pair's_order": {"agree": 0, "disagree": 0, "too_close_to_tell": 10}, "mean_difference": -4.46, "mean_absolute_difference_as_percent_of_the_mean_size": 20.1, "mean_absolute_difference_in_changes_between_members_as_percent_of_their_mean_size": null}, "PBEsol against r2SCAN": {"on_each_member's_sign": {"agree": 5, "disagree": 0}, "on_each_pair's_order": {"agree": 0, "disagree": 0, "too_close_to_tell": 10}, "mean_difference": -0.42, "mean_absolute_difference_as_percent_of_the_mean_size": 3.9, "mean_absolute_difference_in_changes_between_members_as_percent_of_their_mean_size": null}, "LDA against r2SCAN": {"on_each_member's_sign": {"agree": 5, "disagree": 0}, "on_each_pair's_order": {"agree": 4, "disagree": 0, "too_close_to_tell": 6}, "mean_difference": 0.68, "mean_absolute_difference_as_percent_of_the_mean_size": 8.5, "mean_absolute_difference_in_changes_between_members_as_percent_of_their_mean_size": null}}}]}